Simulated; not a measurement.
{"formula": "La5Pt4Au", "space_group": "Immm", "property": "orbital make-up of the electronic states", "method": {"name": "r²SCAN, with Löwdin's projections of the states", "program": "our DFT code", "known_error": "In our tests on 61 crystals, our DFT code and VASP agreed within 0.05 eV on a centre and 1 point on a share nine times in ten, but another choice of orbitals often changes a share by 10 to 60% of itself, and typically moves a centre by 0.1 eV, or by 0.3 for an early metal's d and 0.7 for a metal's p."}, "notes": ["Our DFT code projects the states on free atoms' orbitals, made orthogonal by Löwdin's method, and our own script averages over energy, so counts and shares are approximate.", "A shell's centre is the mean energy of the middle 80% of its filled states, over all its element's atoms, and its marks are the means around their 10% and 90% points. Its count includes its share of the bonds, so a formally empty shell has one too.", "Energies are from the Fermi level, and states are counted down to −12 eV, or −17 for La 5d. A shell may have gaps between its marks, so its centre is a mean and needn't be a level. Weight in a distant band can pull a mark far out, and the centre too.", "Densities of states are of both spins, and are converged to about 5%, except beside narrow peaks and in dips. Those at the Fermi level are averaged over about 0.1 eV, so beside a steep edge they take in its tail.", "The rest of the states lies in shells that aren't named, such as most elements' outer s, or in no orbital, as between the atoms. Most metals' empty p shells aren't projected on, so their neighbours' counts and shares take in part of that weight.", "The d shell of La is wide enough to take in part of the neighbours' states, so its weight in the filled states and at the Fermi level can be too high.", "The f shell of La is empty in the free atom, so its count is mixed in from other states, and its weight in the filled states and at the Fermi level depends much on the projection.", "These states are calculated without spin–orbit coupling, which would split Au 5d and Pt 5d."], "values": {"filled_shells": {"La 5d": {"electrons_per_atom": 2.0, "centre_eV": -2.81, "lower_mark_eV": -4.6, "upper_mark_eV": -0.3}, "La 4f": {"electrons_per_atom": 0.2, "centre_eV": -2.55, "lower_mark_eV": -4.0, "upper_mark_eV": -0.3}, "Pt 5d": {"electrons_per_atom": 9.0, "centre_eV": -3.47, "lower_mark_eV": -4.1, "upper_mark_eV": -3.0}, "Au 5d": {"electrons_per_atom": 9.5, "centre_eV": -5.24, "lower_mark_eV": -5.4, "upper_mark_eV": -4.8}}, "states_at_the_fermi_level_per_eV_per_atom": 0.49, "mean_states_per_eV_per_atom_in_ranges_from_the_fermi_level": {"−1.5 to 0 eV": 0.39, "−0.3 to 0 eV": 0.55, "0 to 0.3 eV": 0.45, "0 to 1.5 eV": 1.18}, "shares_at_the_fermi_level_percent": {"La 5d": 54, "La 4f": 8, "Pt 5d": 4, "Au 5d": 1, "the rest": 33}, "states_at_the_fermi_level_per_eV_per_atom_of_its_element": {"La 5d": 0.53, "La 4f": 0.078, "Pt 5d": 0.054, "Au 5d": 0.025}}, "structure": {"cell": {"a": 4.261, "b": 6.05, "c": 21.445}, "sites": [["La", "2a", 0, 0, 0], ["La", "4i", 0, 0, 0.1975], ["La", "4i", 0, 0, 0.3919], ["Pt", "4j", 0.5, 0, 0.0985], ["Pt", "4j", 0.5, 0, 0.2971], ["Au", "2d", 0.5, 0, 0.5]], "relaxed_in": "r²SCAN", "starting_structure": "a calculated one from the Alexandria database"}, "ground_state": {"method": "r²SCAN", "program": "our DFT code", "energy_above_hull_meV_per_atom": 31, "magnetic_order": "none"}, "notes_on_the_results": {"notes": ["Within 1.5 eV of the Fermi level the density of states, per eV and atom and averaged over about 0.1 eV, is highest (1.94) at +1.00 eV. Within 1.5 eV of the Fermi level it is lowest (0.094) at the lower end of that range."]}, "run_times": {"this_property": ["Our DFT code, r²SCAN single point with density of states (10 atoms, 9×9×9 k-mesh, 16×16×16 k-mesh for the density of states): 1.8 min on 16 vCPUs (AMD EPYC)."]}}